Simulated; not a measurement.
{"formula": "CaNi2Sb2", "space_group": "I4/mmm", "property": "optical response and colour of a metal", "method": {"name": "r²SCAN", "program": "dft", "known_error": "In our tests on 21 metals, its reflectance near 633 nm missed the measured one by 4 percentage points in the median, but by 19 to 28 in copper, TiN and AuAl₂, and in an earlier test by 38 in VN."}, "notes": ["The spectrum is that of independent particles, without local fields or spin–orbit coupling. The free electrons' damping isn't calculated, but taken as 0.1 eV. The transitions between bands are smeared by 0.1 eV, and their lifetimes, which would smooth peaks and dips, are left out.", "A reflectance is a flat surface's at normal incidence, and the colour is that of its mirror reflection in daylight. They and ε are means over polarisations. The film is free-standing and has that mean ε, and the sunlight is AM1.5G. The sphere is far smaller than the wavelength, and a value for a range is a mean over photon energy. The dip is the lowest clear local minimum from 390 to 750 nm, and its place is only rough.", "The lowest plasmon is taken as the first energy at which ε₁ rises through zero with an ε₂ under 2, or under 5 if that zero is sharp. The strongest peak of energy loss can lie far higher. Over 8 eV ε₁ often grazes zero, so the plasmon can be many eV wide, and another zero could have counted. Its energy hasn't been tested against measurement."], "caution": "The crystal's structure or ground state is in some doubt; see the notes after the results.", "values": {"unscreened_plasma_energy_of_free_electrons_eV": 4.82, "least_unscreened_plasma_energy_over_polarisations_eV": 4.4, "polarisation_of_plasmon_and_onset": "along c", "lowest_plasmon_eV": 15.0, "interband_onset_eV": null, "reflectance_percent": {"450 nm": 34, "550 nm": 49, "633 nm": 48, "650 nm": 47}, "permittivity_at_633_nm": {"ε1": 2.4, "ε2": 14}, "dip_in_reflectance": {"wavelength_nm": 460, "reflectance_percent": 34}, "interband_ε2": {"0.5 eV": 29, "0.75 eV": 16, "1 eV": 10, "1.25 eV": 13, "1.5 eV": 14, "2 eV": 14, "3 eV": 10, "5 eV": 6.8}, "colour_CIELAB": {"L*": 75, "a*": -4, "b*": 13, "C*": 14}, "sunlight_absorbed_by_an_opaque_piece_percent": 48, "daylight_through_a_10_nm_film_percent": 34, "width_of_hyperbolic_range_eV": 0.0, "absorption_of_a_small_sphere_in_water_um2_per_um3": {"400 to 700 nm": 20, "700 to 1350 nm": 9.1}, "mean_interband_ε2_from_800_to_2500_nm": 15}, "structure": {"cell": {"a": 4.344, "c": 10.697}, "sites": [["Ca", "2a", 0, 0, 0], ["Ni", "4d", 0, 0.5, 0.25], ["Sb", "4e", 0, 0, 0.3638]], "relaxed_in": "r²SCAN", "starting_structure": "a calculated one from the Open Quantum Materials Database"}, "ground_state": {"method": "r²SCAN", "program": "dft", "energy_above_hull_meV_per_atom": 35, "magnetic_order": "none"}, "notes_on_the_results": {"notes": ["The free electrons' plasma energy is 4.82 eV (4.4 across c and 5.6 along c). The plasmon is given for light polarised along c, where the crystal conducts best. That polarisation's ε₁ first rises through zero at 2.58 eV, but with an ε₂ of 5.1 that is too damped to count as a plasmon. The lowest zero that is sharp, or has little loss, is the plasmon at 15.00 eV.", "Up to 8 eV, the mean ε₂ of the transitions between bands has local peaks of 15 at 1.4 eV, 11 at 3.4 eV and 8.9 at 6.0 eV. For light polarised along c, the ε₂ of the transitions between bands is already over 1 at 0.3 eV, the lowest energy that is looked at, so no onset is given. A clear window, in which it stays under 1 just above the plasmon, is looked for only where the plasmon lies under 5 eV.", "At 633 nm, by axis, ε is 6.2 + 15i across c and −5.2 + 12i along c. Depending on the polarisation, it reflects 44% across c and 56% along c, a contrast of 12 points.", "Between 0.5 and 5 eV, a small sphere of it in water absorbs with its most prominent peak at 4.74 eV, where its cross-section for each volume is 56 μm² per μm³ and ε is 0.26 + 6.1i for the polarisation that absorbs most. The sphere's plasmon needs ε₁ near −3.5 and a small ε₂.", "From 1.24 eV to 2.58 eV, ε₁ is negative for one polarisation and positive for another, and that is the widest of several such stretches. But to count as hyperbolic it has to be larger in size than ε₂ in both, and no such range is 0.05 eV wide. Within that stretch it comes nearest at 1.76 eV, where ε is 5.7 + 12i across c and −6.3 + 13i along c.", "The remaining notes are on the crystal's structure and ground state.", "Another structure of this formula, one from Alexandria in space group P4/nmm, lies 22 meV per atom below the crystal."]}, "run_times": {"this_property": ["r²SCAN single point with independent-particle optics (5 atoms, 576 k-points, 84 bands, k·p interpolation between the k-points): 86 s on 4 vCPUs (Intel Xeon)."]}}